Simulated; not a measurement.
{"formula": "TlCuRhCl6", "space_group": "C2", "property": "refractive index and optical absorption", "method": {"name": "r²SCAN+rVV10 by independent particles, moved to HSE06's gap, without excitons, local fields, phonons or spin–orbit coupling", "program": "dft", "known_error": "We have no test on magnets, and in our tests on 54 other crystals with direct gaps over 1.2 eV, it missed the refractive index measured below the gap by 3% on average."}, "notes": ["The onsets share the error of HSE06's gap. In our tests on 44 magnetic insulators of 3d metals, HSE06 missed the measured gap, mostly an edge of absorption, by 0.7 eV on average, and was usually too wide.", "Coordinates of k are in the reciprocal axes of the conventional cell.", "The remaining notes are on the crystal's structure and ground state.", "r²SCAN binds monovalent Cu in halides too weakly against divalent Cu and the metal, by 0.3 to 0.5 eV for each Cu atom in our tests against measurement. So it makes the real CuCl, CuBr and CuI unstable, and halides with less Cu too stable.", "Without a U, the gap in r²SCAN+rVV10 of a compound with moments on an open d shell can be several times too narrow.", "r²SCAN+rVV10 can choose the wrong magnetic order, or give one to a crystal that really has none."], "caution": "Some of these results are doubtful; see the notes after them.", "values": {"refractive_index_at_long_wavelengths": 2.14, "electronic_permittivity": 4.58, "refractive_index_at_589_nm": 2.63, "refractive_index_at_589_nm_by_polarisation": {"along a": 2.36, "along b": 2.67, "along c": 2.86}, "birefringence_at_long_wavelengths": 0.075, "birefringence_at_589_nm": 0.496, "abbe_number": null, "onset_of_direct_absorption_at_1_per_μm_eV": 1.98, "onset_above_band_gap_eV": 0.03, "onset_of_direct_absorption_at_10_per_μm_eV": 2.12, "direct_absorption_at_589_nm_per_μm": 9.0, "efficiency_of_an_ideal_solar_cell_0.5_μm_thick_by_direct_absorption_percent": 22.4}, "structure": {"cell": {"a": 6.078, "b": 10.804, "c": 7, "beta": 90.48}, "sites": [["Tl", "2a", 0, 0, 0], ["Cu", "2b", 0, 0.3335, 0.5], ["Rh", "2b", 0, 0.6721, 0.5], ["Cl", "4c", 0.1466, 0.5153, 0.3134], ["Cl", "4c", 0.1869, 0.8228, 0.3191], ["Cl", "4c", 0.1952, 0.1848, 0.2927]], "relaxed_in": "r²SCAN+rVV10", "starting_structure": "a calculated one from the Alexandria database"}, "ground_state": {"method": "r²SCAN+rVV10", "program": "dft", "energy_above_hull_meV_per_atom": 59, "magnetic_order": "ferromagnetic", "kind_of_order_is_decided_in_this_method": false}, "notes_on_the_results": {"notes": ["Every transition is moved up by 1.56 eV, which makes the least direct gap 1.98 eV, as in HSE06. The band gap in HSE06 is 1.95 eV, and without phonons nothing is absorbed between the two.", "The transition across r²SCAN+rVV10's least direct gap, at the zone-boundary point k = (0, 1, 0.5), is weak: its Kane energy 2|p|²/m is 0.12 eV, as a mean over polarisations. No transition at that point up to 3.0 eV higher has a mean Kane energy of 1 eV.", "Some polarisation reaches 1 per μm at 1.98 eV, and at 2.08 eV all of them do, a spread of 0.10 eV. The first polarisation lies at 29° from a and the last along b, 90° apart.", "Up to 9 eV, the mean ε₂, smoothed by 0.1 eV, has peaks of 2.5 at 2.2 eV, 3.0 at 3.9 eV, 3.7 at 5.7 eV and 4.3 at 7.7 eV.", "Light of 589 nm lies above the direct gap, so the index there is the real part of a complex one, which we haven't tested and which can change fast with the wavelength. The mean index doesn't rise from 656 nm to 486, where it is 2.44 and 2.24, so it has no Abbe number.", "Sunlight (AM1.5G) offers 15.8 mA/cm² above the band gap of 1.95 eV, of which a film 500 nm thick on a mirror, with no reflection at its front, absorbs 14.8. With only the radiative loss of a perfect absorber with that gap, a film's efficiency would be 22.4%. That is as uncertain as the absorption near the edge.", "The shift exceeds the gap that it corrects, so the strength of the absorption near the edge is uncertain. Where that absorption is strong, the index is uncertain too, even at long wavelengths. In a magnet one shift for all transitions is crude, and those within an ion's own shell, which colour many such crystals, are missing. If p, d or f levels of Tl form a band edge, spin–orbit coupling mixes them, which can brighten a weak or forbidden transition, though not one that parity forbids, and can shrink the spread between polarisations.", "The remaining notes are on the crystal's structure and ground state.", "The crystal's relaxation began in space group P312 with 9 atoms in the primitive cell, and didn't keep that symmetry.", "The magnetic order is undecided, since the lowest states are too close to rank with confidence."]}, "run_times": {"this_property": ["HSE06 single point with band energies (9 atoms, 36 k-points, bands at 5 k-points, spin-polarised): 78 s on 16 vCPUs (Intel Xeon).", "r²SCAN+rVV10 single point with independent-particle optics (9 atoms, 180 k-points, 90-point k-mesh for the optics, 94 bands, k·p interpolation between the k-points, spin-polarised): 67 s on 16 vCPUs (Intel Xeon).", "r²SCAN+rVV10 single point with independent-particle optics (9 atoms, 180 k-points, 1 k-point for the optics, 17 empty bands, spin-polarised): 71 s on 16 vCPUs (Intel Xeon).", "Together these used 58 vCPU-minutes."]}}